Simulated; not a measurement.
{"formula": "K5AuSb2", "space_group": "R-3m", "property": "band gap", "method": {"name": "HSE06, without phonons or spin–orbit coupling, but for the values that name the coupling", "program": "dft", "known_error": "In our tests on 150 semiconductors to which it gave 1 to 4 eV, HSE06 missed the measured gap by 0.3 eV on average, and was up to about 1 eV too narrow in ionic ones."}, "notes": ["The change that spin–orbit coupling makes to the gap is from HSE06 made self-consistent with it.", "In our tests on 16 gaps under 4 eV, HSE06 with the coupling was 0.2 eV narrower than measured on average, and it can be 1 eV narrower in an ionic crystal.", "Coordinates of k are in the reciprocal axes of the conventional cell."], "structure": {"cell": {"a": 5.89, "c": 28.599}, "sites": [["K", "3a", 0, 0, 0], ["K", "6c", 0, 0, 0.1334], ["K", "6c", 0, 0, 0.2833], ["Au", "3b", 0, 0, 0.5], ["Sb", "6c", 0, 0, 0.4077]], "relaxed_in": "r²SCAN+rVV10", "starting_structure": "a calculated one, made by putting other elements into a structure from the Materials Project or the Crystallography Open Database and relaxing it with the learned potential PET-OMat"}, "values": {"band_gap_eV": 1.58, "gap_type": "indirect", "valence_top_at": "zone-boundary point k = (0, 0, 1.5)", "conduction_bottom_at": "Γ", "least_direct_gap_eV": 1.78, "least_direct_gap_at": "Γ", "band_gap_with_spin_orbit_eV": 1.4, "least_direct_gap_with_spin_orbit_eV": 1.61}, "ground_state": {"method": "r²SCAN+rVV10", "program": "dft", "energy_above_hull_meV_per_atom": 0, "band_gap_eV": 1.38, "band_gap_with_spin_orbit_eV": 1.18, "magnetic_order": "none"}, "notes_on_the_results": {"notes": ["The remaining notes are on the crystal's structure and ground state.", "An estimate puts this formula's other structure higher. It rests on a stored DFT result in the DFT code's r²SCAN, shifted by a fit to the scale of the DFT code's r²SCAN+rVV10. Only the shift depends on a structure that a learned potential relaxed."]}, "run_times": {"this_property": ["HSE06 single point with band energies, 2 runs (8 atoms, bands at 2 k-points): 12 s (16 k-points) and 14 s (64 k-points) on 16 vCPUs.", "HSE06+SOC single point with band energies (8 atoms, 16 k-points, bands at 2 k-points): 64 s on 16 vCPUs (Intel Xeon).", "Together these used 24 vCPU-minutes."]}}